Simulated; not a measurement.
{"material": "amorphous Ta₅₅Si₄₅ oxide", "nominal_atomic_percent": {"O": 69.47, "Si": 13.74, "Ta": 16.79}, "how_its_cells_were_made": "The learned potential PET-MAD-S 1.6 cooled 6 melts of about 99 atoms (starting temperature 4400 to 4500 K) at 97 to 99 K/ps, with its pressure corrected to DFT's, to 45% of their starting temperature, and then to 300 K in a few ps. VASP, in r²SCAN+rVV10 without spin, then relaxed each glass's atoms and volume at 0 K. Springs kept the hot anions from pairing. So fast a quench leaves more disorder than a real glass has, and the composition may really crystallise or unmix.", "cell": "Number 2 of 6. One cell's values scatter about the glass's.", "atoms_in_the_cell": {"O": 71, "Si": 13, "Ta": 18}, "structure": {"method": "A learned potential's quench, last relaxed in r²SCAN+rVV10 by our DFT code.", "cubic_cell_side_angstrom": 11.415, "positions_angstrom": {"O": [[10.48, 7.62, 8.54], [7.88, 7.82, 10.56], [9.62, 10.27, 3.58], [7.7, 0.68, 2.56], [0.1, 8.7, 5.0], [4.58, 7.1, 3.87], [11.07, 6.12, 6.55], [5.38, 0.73, 0.53], [5.85, 6.03, 9.6], [2.43, 2.46, 4.41], [7.63, 6.91, 7.53], [10.66, 2.78, 7.64], [6.85, 2.37, 5.9], [1.56, 7.8, 7.17], [8.59, 1.19, 7.52], [1.05, 5.85, 8.89], [10.88, 4.69, 0.5], [5.37, 5.42, 1.01], [6.23, 0.15, 7.16], [5.82, 4.99, 7.03], [0.41, 9.44, 2.27], [9.91, 5.42, 9.28], [9.32, 2.79, 0.82], [3.33, 2.22, 10.69], [2.91, 10.68, 2.78], [9.38, 7.83, 6.21], [8.54, 9.39, 1.08], [5.1, 0.51, 3.54], [3.36, 10.17, 0.05], [7.93, 0.13, 5.11], [4.98, 8.01, 11.21], [1.22, 4.07, 6.47], [7.84, 5.19, 11.37], [2.42, 6.2, 5.24], [6.8, 7.46, 1.69], [6.8, 8.13, 5.3], [11.29, 7.0, 11.09], [3.64, 4.77, 3.41], [5.72, 8.6, 8.45], [4.9, 11.19, 9.31], [8.94, 2.89, 9.55], [7.1, 9.74, 3.19], [11.08, 6.88, 2.46], [1.94, 4.54, 1.31], [8.65, 4.66, 6.39], [0.05, 10.1, 7.81], [2.3, 7.1, 0.25], [1.16, 1.41, 6.48], [3.54, 7.52, 9.07], [7.57, 10.36, 10.1], [10.86, 0.9, 1.96], [6.77, 3.14, 2.12], [7.9, 9.61, 7.34], [10.56, 0.73, 9.32], [0.59, 2.44, 10.99], [1.96, 1.64, 1.7], [3.13, 0.11, 5.29], [0.69, 10.99, 0.25], [0.83, 0.37, 4.03], [8.85, 7.81, 3.23], [3.45, 5.42, 7.73], [2.14, 6.79, 2.69], [4.38, 2.78, 2.25], [2.0, 0.44, 9.71], [10.06, 9.59, 10.37], [6.42, 4.87, 4.15], [4.62, 7.53, 6.4], [1.51, 9.14, 9.86], [0.4, 3.38, 2.89], [4.64, 9.57, 4.62], [1.69, 2.84, 8.65]], "Si": [[7.81, 8.22, 6.55], [8.55, 9.28, 10.88], [9.69, 1.84, 8.53], [7.43, 0.91, 6.42], [7.77, 8.56, 2.29], [11.2, 6.54, 9.58], [3.92, 10.87, 4.04], [1.84, 1.08, 5.07], [0.82, 2.75, 7.3], [3.13, 6.32, 3.82], [1.84, 2.06, 10.03], [5.17, 8.11, 5.02], [8.15, 10.93, 3.63]], "Ta": [[0.88, 6.17, 1.22], [10.61, 8.56, 3.38], [3.1, 8.37, 10.65], [1.09, 11.21, 2.18], [0.21, 10.57, 9.9], [11.34, 8.53, 6.91], [6.91, 4.23, 5.85], [1.77, 5.81, 7.01], [4.9, 6.63, 8.07], [9.44, 6.09, 7.4], [3.91, 0.35, 10.71], [9.27, 4.19, 10.94], [5.44, 4.44, 2.52], [2.37, 3.22, 2.67], [5.99, 1.38, 2.15], [6.48, 10.22, 8.55], [11.16, 2.58, 1.3], [6.41, 6.79, 11.3]]}}, "density": {"method": "The volume that VASP's r²SCAN+rVV10 gave after the learned potential's quench.", "known_error": "It was 4% from the measured density (root mean square) in 45 oxide glasses and dense films.", "g_per_cm3": 5.31}, "thermal_conductivity": {"method": "Calculated by the harmonic theory of Allen and Feldman, in r²SCAN+rVV10 without spin, by our plane-wave PAW DFT code. That relaxed the cell's atoms again at its volume, to 0.003 eV/Å, and found its force constants by perturbation theory, at 500 eV and Γ. They were interpolated to 4×4×4 wavevectors, with the long-ranged forces of the Born charges. A mode's diffusivity sums its couplings to the others by the heat flux, and we gave that sum's delta function a Gaussian's standard deviation of 1.2 meV, which is four spacings of the lower half of the modes. The modes have Bose–Einstein statistics, and the structure is frozen at every temperature. Anharmonicity, the long free paths of sound waves, any electrons' heat and a film's interfaces are left out.", "known_error": "It usually reads low, and it failed its check on films. For about 55 bulk oxide glasses at room temperature, it gave a median 0.8 of the measured value, and 0.65 to 1.1 for eight in ten. About a quarter of those were measured as diffusivities, which we multiplied by our own heat capacities. For 19 oxide and nitride films the median was 0.8 too, but that range was 0.5 to 1.6, and it predicted the changes between one laboratory's films no better than assuming none. In–Zn and In–Ga–Zn oxides read 0.45 to 0.75, and no oxide of Hf or Zr could be checked. Other temperatures are nearly unchecked, and the cold values can be much lower still, as Si₃N₄'s was at 100 K.", "at_300_k_w_per_m_k": 0.596, "along_x_y_and_z_at_300_k_w_per_m_k": [0.571, 0.59, 0.626], "by_temperature_w_per_m_k": {"100 K": 0.321, "150 K": 0.422, "200 K": 0.495, "250 K": 0.551, "300 K": 0.596, "400 K": 0.658, "500 K": 0.698, "600 K": 0.725}}, "dielectric_response": {"method": "Perturbation theory in r²SCAN+rVV10 by our DFT code, on a shifted 2×2×2 mesh, with the ions' part from the harmonic modes at Γ. One soft mode can dominate that part in a cell.", "known_error": "These weren't themselves checked against measurements. In 356 oxide cells both constants were a median 2% above those of a method in VASP, whose static constant erred by about 25% against measured oxides. That one was 1.6 to 1.8 times too high for five of nine films with much La or Zr, and only 0.4 to 0.6 of the four highest measured constants, those of Nb₂O₅, SrTa₂O₆, LaLuO₃ and a bismuth borate.", "electronic_dielectric_constant": 3.28, "static_dielectric_constant": 10.2, "mean_born_charges_e": {"O": -2.1, "Si": 3.63, "Ta": 5.66}}, "run_times": ["r²SCAN+rVV10 relaxation, perturbation theory with a field and Allen–Feldman sums in our DFT code (102 atoms): 563 s on 16 vCPUs (AMD EPYC)."]}